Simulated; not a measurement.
{"reaction": "SnMe3(OiPr) → SnHMe3 + Me2CO", "what": "β-Hydride elimination from OiPr in isopropoxotrimethyltin, in the gas", "ligands": {"Me": "methyl", "OiPr": "isopropoxo"}, "about": "Each species is calculated as one uncharged molecule in vacuum, in its lowest form found, whatever its form in a real solid, liquid or vapour. Molecules are chosen to fill series, and some have never been made.", "series": ["β-Hydride elimination from OiPr in MMe3(OiPr), in the gas", "β-Hydride elimination from X in SnMe3X, in the gas", "β-Hydride elimination from OiPr in Sn(OiPr)Z3, in the gas"], "method": {"program": "The DFT code, in Gaussian basis sets, with all electrons and scalar relativity (X2C).", "structures": "Shapes, conformers and spins were searched with the learned potential OrbMol-v2. The lowest few of each spin were then relaxed in PBE0-D3(BJ), which also gave the harmonic vibrations. That used x2c-TZVPPall on C and H, and the energies' basis on other atoms.", "energies": "Single points on those structures, each with a search for lower electronic states, in x2c-TZVPPall (quadruple zeta from K on) with added diffuse functions, and with no counterpoise correction. Open shells are unrestricted, and so is a singlet where that lowers it. Each species has the spin that is lowest in ωB97M-V, which is the main method. ωB97M(2) is a double hybrid.", "CCSD(T)": "On restricted Hartree–Fock orbitals, in x2c-TZVPPall, plus MP2's change on going to x2c-QZVPPall with added diffuse functions. Hf to Hg instead have cc-pwCVTZ-PP and cc-pwCVQZ-PP, with core potentials. The valence is correlated, with any shells just under it, and the rest is frozen. It isn't extrapolated to a complete basis.", "thermal_terms": "An ideal gas at 1 bar, of rigid rotors with PBE0-D3(BJ)'s unscaled harmonic vibrations. The entropy of modes under about 100 cm⁻¹ is damped by Grimme's formula. Only one conformer counts, so entropies and free energies of floppy molecules are rough. All the methods share these terms, and the spin–orbit shift.", "charges_and_bond_orders": "Intrinsic charges and spin populations come from the DFT code's own form of intrinsic atomic orbitals, and bond orders are Wiberg–Mayer indices in similar orbitals.", "spin_orbit_coupling": "Its shift is that of self-consistent two-component PBE0, in a triple-zeta basis with spin–orbit core potentials on heavy atoms. A light degenerate radical has its first-order lowering instead, and a free F, Cl or Br atom has its hydride's shift plus that lowering (an atom's from the DFT code's built-in PBE atom)."}, "check_against_measurements": "This kind of step is unchecked, as the check had no such case. On 16 measured enthalpies of reductive elimination (of H2, CH4, SiH4 or a halogen, mostly from groups 13 and 14), ωB97M-V is off by a mean of 11 kJ/mol (3.7%), and passes the marks that were set beforehand.", "check_of_the_search": "Of 139 random reactions that were searched again, with 2.5 times the effort and other random starts, 0 of 263 species and 2 of 32 saddles came out over 4 kJ/mol lower. The largest fall in a barrier was 41 kJ/mol (13%). The reaction enthalpies moved by a mean of 0.1 kJ/mol (0.04%). That leaves out 1 whose repeat hadn't ended.", "products_less_reactants": {"enthalpy_at_298_K_kJ_per_mol": {"ωB97M-V": 80.1, "PBE0-D3(BJ)": 81.4, "r²SCAN-D4": 81.6, "ωB97M(2)": 83.0, "CCSD(T)": 85.7}, "agreement": "The 5 values agree on its sign. They span 6 kJ/mol, or 7% of ωB97M-V's.", "its_parts_kJ_per_mol": {"ωB97M-V electronic energy": 98.0, "spin–orbit shift": -0.2, "PBE0-D3(BJ) zero-point energy": -19.2, "heating to 298 K": 1.4}, "PBE0-D3(BJ)_entropy_at_298_K_J_per_mol_K": 167, "ωB97M-V_Gibbs_energy_at_1_bar_kJ_per_mol": {"298 K": 30, "500 K": -5, "700 K": -41}, "D3(BJ)_dispersion's_part_of_PBE0's_value_kJ_per_mol": 14.0}, "barrier": {"path": "One step, in the reactant's spin, in which a hydrogen moves from the ligand's β carbon to the centre, through a four-membered ring. No other mechanism was searched, and one may be faster.", "search": "It's the lowest found in 16 tries with the learned potential OrbMol-v2, refined in PBE0-D3(BJ). Only the potential's own saddle, which lies close by, was followed downhill to both sides.", "check_against_measurements": "This reaction counts as unchecked, as the check had too few cases like it. A check on 9 measured activation energies (of β-hydride elimination from alkyls of B, Al and Ga, and of the decay of SiH4, Si2H6 and GeH4) missed its marks, as only 5 gave a saddle in PBE0. With ωB97M-V added for such saddles, 9 of the same cases give one, and ωB97M-V is off by a mean of 10 kJ/mol (6.3%), and most on Si2H6, whose saddle lies under its products. Its changes between like molecules are 83% off, and too few are clear for a verdict.", "from_the_separate_reactants_to_the_saddle_without_tunnelling": {"enthalpy_at_298_K_kJ_per_mol": {"ωB97M-V": 195.8, "PBE0-D3(BJ)": 186.1, "r²SCAN-D4": 177.4, "ωB97M(2)": 199.2, "CCSD(T)": 199.6}, "agreement": "The 5 values agree on its sign. They span 22 kJ/mol, or 11% of ωB97M-V's.", "its_parts_kJ_per_mol": {"ωB97M-V electronic energy": 212.2, "spin–orbit shift": -0.1, "PBE0-D3(BJ) zero-point energy": -15.3, "heating to 298 K": -1.0}, "PBE0-D3(BJ)_entropy_at_298_K_J_per_mol_K": -14, "ωB97M-V_Gibbs_energy_at_1_bar_kJ_per_mol": {"298 K": 200, "500 K": 202, "700 K": 203}, "D3(BJ)_dispersion's_part_of_PBE0's_value_kJ_per_mol": -2.0}, "saddle_in_PBE0-D3(BJ)": {"imaginary_wavenumber_cm⁻¹": 542, "breaking": [{"bond": "C–H", "length_Å": 1.409, "order": 0.44}, {"bond": "Sn–O", "length_Å": 2.416, "order": 0.17}], "forming": [{"bond": "Sn–H", "length_Å": 1.899, "order": 0.36}], "moving_hydrogen's_intrinsic_charge_e": -0.11, "centre's_intrinsic_charge_e": 1.32, "atoms_Å": "Sn 0.000 0.000 0.000; C 1.545 -1.461 -0.465; H 2.462 -0.943 -0.752; H 1.751 -2.084 0.406; H 1.227 -2.097 -1.291; C 0.591 1.037 1.760; H 1.636 1.338 1.675; H 0.487 0.374 2.619; H -0.053 1.902 1.894; C -0.555 0.964 -1.813; H -1.169 0.286 -2.404; H -1.131 1.855 -1.579; H 0.340 1.217 -2.384; C -3.325 -1.352 -0.233; C -2.411 -0.702 0.790; C -2.542 -1.289 2.184; O -2.239 0.574 0.701; H -3.099 -0.983 -1.233; H -4.346 -1.044 0.013; H -3.272 -2.442 -0.217; H -1.231 -1.381 0.426; H -3.519 -0.979 2.568; H -2.490 -2.379 2.191; H -1.780 -0.875 2.843"}}, "rates": {"method": "Transition-state theory for this one path, with no tunnelling or recrossing. It's capped where the step or its reverse would outrun the collisions of hard spheres 5 Å across. It's the forward rate alone, in the high-pressure limit, so a small molecule at a reactor's pressure can be far slower, and a surface far faster. The rates aren't checked against measurements, and an error of 10 kJ/mol changes one 8-fold at 300 °C. The methods share their entropies, whose error can be tenfold too, and isn't in the spread.", "200 °C": {"log10_of_the_rate_per_s": {"ωB97M-V": -9.3, "PBE0-D3(BJ)": -8.2, "r²SCAN-D4": -7.2, "ωB97M(2)": -9.6, "CCSD(T)": -9.7}, "spread_across_methods_in_powers_of_ten": 2.5, "in_ωB97M-V": {"set_by": "the saddle", "ΔH_kJ_per_mol": 196, "log10_of_the_prefactor_of_exp(−ΔH/RT)_per_s": 12.4}}, "300 °C": {"log10_of_the_rate_per_s": {"ωB97M-V": -5.4, "PBE0-D3(BJ)": -4.5, "r²SCAN-D4": -3.7, "ωB97M(2)": -5.7, "CCSD(T)": -5.7}, "spread_across_methods_in_powers_of_ten": 2.0, "in_ωB97M-V": {"set_by": "the saddle", "ΔH_kJ_per_mol": 196, "log10_of_the_prefactor_of_exp(−ΔH/RT)_per_s": 12.5}}, "400 °C": {"log10_of_the_rate_per_s": {"ωB97M-V": -2.6, "PBE0-D3(BJ)": -1.8, "r²SCAN-D4": -1.2, "ωB97M(2)": -2.9, "CCSD(T)": -2.9}, "spread_across_methods_in_powers_of_ten": 1.7, "in_ωB97M-V": {"set_by": "the saddle", "ΔH_kJ_per_mol": 196, "log10_of_the_prefactor_of_exp(−ΔH/RT)_per_s": 12.6}}}, "species": [{"species": "SnMe3(OiPr)", "name": "isopropoxotrimethyltin", "formula": "C6H16OSn", "spin": "singlet", "starts_relaxed": {"by the learned potential": 32, "by DFT, until clearly higher": 3}, "in_PBE0-D3(BJ)": {"bonds_to_the_centre": [{"ligand": "Me", "count": 3, "distances_Å": {"Sn–C": 2.141}, "bond_order": 0.86, "relaxed_force_constant_N_per_m": 214, "ligand's_intrinsic_charge_e": -0.29}, {"ligand": "OiPr", "count": 1, "distances_Å": {"Sn–O": 1.986}, "bond_order": 0.69, "relaxed_force_constant_N_per_m": 290, "ligand's_intrinsic_charge_e": -0.51}], "angles_degrees": {"C–Sn–C": [112, 113, 114], "C–Sn–O": [102, 107]}, "centre's_charge_e": {"intrinsic": 1.37, "Bader": 1.81}, "dipole_moment_D": 1.85, "highest_filled_level_eV": -6.96, "orbital_gap_eV": 6.53, "zero_point_energy_kJ_per_mol": 539.4, "entropy_at_298_K_J_per_mol_K": 499, "strongest_harmonic_infrared_bands_[cm⁻¹,km/mol]": [[541, 60], [778, 139], [1009, 85], [1169, 102], [1191, 52]], "atoms_Å": "Sn 0.000 0.000 0.000; C 1.563 -1.454 0.170; H 1.161 -2.461 0.063; H 2.058 -1.370 1.136; H 2.295 -1.280 -0.618; C -1.211 0.140 1.763; H -0.588 0.327 2.637; H -1.760 -0.789 1.918; H -1.925 0.956 1.657; C -1.115 -0.213 -1.807; H -1.603 -1.186 -1.847; H -0.443 -0.118 -2.659; H -1.871 0.569 -1.866; C 1.619 3.941 0.302; C 1.201 2.590 0.847; C 2.302 1.970 1.692; O 0.861 1.772 -0.246; H 1.858 4.636 1.111; H 0.817 4.369 -0.301; H 2.500 3.829 -0.333; H 0.320 2.742 1.494; H 2.584 2.626 2.519; H 1.983 1.016 2.122; H 3.185 1.785 1.076"}}, {"species": "SnHMe3", "name": "hydridotrimethyltin", "formula": "C3H10Sn", "spin": "singlet", "starts_relaxed": {"by the learned potential": 16, "by DFT, until clearly higher": 1}, "in_PBE0-D3(BJ)": {"bonds_to_the_centre": [{"ligand": "H", "count": 1, "distances_Å": {"Sn–H": 1.722}, "bond_order": 0.92, "relaxed_force_constant_N_per_m": 208, "ligand's_intrinsic_charge_e": -0.17}, {"ligand": "Me", "count": 3, "distances_Å": {"Sn–C": 2.146}, "bond_order": 0.89, "relaxed_force_constant_N_per_m": 214, "ligand's_intrinsic_charge_e": -0.29}], "angles_degrees": {"C–Sn–C": [110], "C–Sn–H": [109]}, "centre's_charge_e": {"intrinsic": 1.03, "Bader": 1.55}, "dipole_moment_D": 0.58, "highest_filled_level_eV": -7.83, "orbital_gap_eV": 7.56, "zero_point_energy_kJ_per_mol": 300.8, "entropy_at_298_K_J_per_mol_K": 370, "strongest_harmonic_infrared_bands_[cm⁻¹,km/mol]": [[513, 147], [765, 155], [787, 101], [1889, 217], [3155, 43]], "atoms_Å": "Sn 0.000 0.000 0.000; H -1.042 -1.278 0.495; C 1.783 -0.826 -0.864; H 2.446 -0.023 -1.187; H 1.535 -1.443 -1.728; H 2.308 -1.441 -0.134; C -1.004 1.217 -1.455; H -1.919 1.633 -1.033; H -0.357 2.038 -1.764; H -1.262 0.625 -2.333; C 0.515 1.197 1.705; H -0.380 1.625 2.156; H 1.028 0.592 2.452; H 1.176 2.009 1.400"}}, {"species": "Me2CO", "name": "acetone", "formula": "C3H6O", "smiles": "CC(C)=O", "spin": "singlet"}], "run_times": ["search over shapes, conformers and spins, with the learned potential OrbMol-v2, 3 runs (10 to 24 atoms): 17 to 259 s each on 4 vCPUs (AMD EPYC, Intel Xeon).", "PBE0-D3(BJ) relaxations and vibrations, in the DFT code (24 atoms): 443 s on 8 vCPUs (AMD EPYC).", "single points in four functionals, with PBE0's charges and bond orders, in the DFT code, 2 runs (24 atoms): 176 to 208 s each on 8 vCPUs (AMD EPYC).", "PBE0-D3(BJ) relaxations and vibrations, in the DFT code, 2 runs (10 to 14 atoms): 15 to 156 s each on 4 vCPUs (AMD EPYC).", "single points in four functionals, with PBE0's charges and bond orders, in the DFT code, 2 runs (10 to 14 atoms): 29 to 93 s each on 4 vCPUs (AMD EPYC).", "PBE0 single points without and with spin–orbit coupling, in the DFT code, 2 runs (24 atoms): 17 to 21 s each on 8 vCPUs (AMD EPYC).", "CCSD(T) in a triple-zeta basis, and MP2 in a quadruple-zeta one, in the DFT code, 2 runs (24 atoms): 487 to 515 s each on 32 vCPUs (AMD EPYC, Intel Xeon).", "PBE0 single points without and with spin–orbit coupling, in the DFT code, 2 runs (10 to 14 atoms): 5 to 12 s each on 4 vCPUs (AMD EPYC).", "CCSD(T) in a triple-zeta basis, and MP2 in a quadruple-zeta one, in the DFT code (14 atoms): 51 s on 16 vCPUs (AMD EPYC).", "CCSD(T) in a triple-zeta basis, and MP2 in a quadruple-zeta one, in the DFT code (10 atoms): 11 s on 8 vCPUs (AMD EPYC).", "search for the saddle point, with the learned potential OrbMol-v2 (24 atoms): 442 s on 4 vCPUs (AMD EPYC).", "PBE0-D3(BJ) saddle search and vibrations, in the DFT code (24 atoms): 192 s on 8 vCPUs (AMD EPYC)."]}